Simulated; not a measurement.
{"formula": "BaP3", "space_group": "P2_1/c", "property": "phonon spectrum", "method": {"name": "harmonic phonons by finite displacements in r²SCAN+rVV10", "program": "The DFT code for the forces and phonopy 4.13 for the interpolation, with our own scripts for the force constants and sums", "known_error": "In our tests of r²SCAN on insulators without moments, the highest optical frequency at Γ, without any longitudinal shift, was typically 1.3% from the measured one (91 crystals) and the entropy at 298 K 1.2% (62), with nine in ten within about 6 and 4%, but one soft polar mode was 30% too low."}, "notes": ["The force constants are from frozen waves at 8 distinct wavevectors, on a superlattice that is at least 13 Å across.", "The LO–TO splitting is from Born charges and ε∞ found by perturbation theory with r²SCAN.", "The sums over the modes are given whether or not the crystal survives to each temperature, and leave out anharmonicity and thermal expansion.", "An instability between the calculated wavevectors could be missed, as could a weak one to a uniform strain.", "The Debye temperature is that of a Debye spectrum with the same mean frequency, and can lie far from the usual one, which rests on the sound waves.", "The dispersion's lines are in the reciprocal axes of the conventional cell, and run from Γ up to the wave that doubles the primitive cell. A point with * is interpolated, which is least sure for the lowest branches, and can make a real mode imaginary. At ζ = 0 the longitudinal modes have their shift for that direction.", "Wavevectors q are in the reciprocal axes of the conventional cell.", "The remaining notes are on the crystal's structure and ground state.", "A real form can lie above another if it is made at high pressure or temperature. DFT can also misrank two forms, as r²SCAN puts rutile above anatase, and hcp Co above bcc.", "The gap in r²SCAN+rVV10 is typically 20 to 30% too narrow, by our tests."], "values": {"has_imaginary_modes": false, "highest_frequency_cm-1": 462, "optical_frequencies_at_gamma_cm-1": [57, 62, 64, 68, 71, 74, 76, 78, 83, 91, 106, 120, 123, 124, 128, 128, 150, 160, 161, 163, 171, 174, 180, 191, 202, 204, 206, 217, 225, 227, 234, 407, 414, 417, 419, 423, 425, 429, 435, 438, 441, 442, 446, 459, 462], "frequencies_at_zone_boundary_cm-1": {"q = (0, 1/2, 0)": [43, 43, 57, 57, 65, 65, 69, 69, 71, 71, 76, 76, 113, 113, 117, 117, 129, 129, 140, 140, 157, 157, 171, 171, 174, 174, 191, 191, 203, 203, 224, 224, 230, 230, 413, 413, 419, 419, 421, 421, 434, 434, 439, 439, 443, 443, 461, 461], "q = (0, 0, 1/2)": [47, 47, 52, 52, 64, 64, 64, 64, 73, 73, 81, 81, 109, 109, 110, 110, 128, 128, 130, 130, 163, 163, 168, 168, 181, 181, 192, 192, 211, 211, 224, 224, 228, 228, 412, 412, 418, 418, 425, 425, 433, 433, 438, 438, 443, 443, 461, 461], "q = (1/2, 0, 1/2)": [52, 52, 60, 60, 70, 70, 73, 73, 92, 92, 94, 94, 104, 104, 115, 115, 123, 123, 132, 132, 156, 156, 166, 166, 182, 182, 195, 195, 216, 216, 224, 224, 230, 230, 413, 413, 418, 418, 424, 424, 434, 434, 438, 438, 444, 444, 461, 461], "q = (1/2, 0, 0)": [53, 54, 57, 60, 61, 73, 74, 74, 83, 89, 90, 93, 96, 104, 123, 125, 126, 130, 132, 152, 155, 155, 163, 168, 174, 176, 198, 207, 211, 212, 213, 230, 232, 233, 409, 413, 418, 419, 424, 425, 430, 436, 440, 441, 442, 442, 459, 462], "q = (0, 1/2, 1/2)": [54, 54, 54, 54, 60, 60, 61, 61, 73, 73, 89, 89, 94, 94, 122, 122, 128, 128, 146, 146, 157, 157, 163, 163, 176, 176, 196, 196, 208, 208, 221, 221, 225, 225, 413, 413, 416, 416, 427, 427, 433, 433, 439, 439, 440, 440, 460, 460], "q = (1/2, 1/2, 0)": [57, 57, 58, 58, 69, 69, 73, 73, 86, 86, 96, 96, 110, 110, 116, 116, 128, 128, 138, 138, 156, 156, 172, 172, 173, 173, 198, 198, 210, 210, 224, 224, 229, 229, 413, 413, 419, 419, 421, 421, 433, 433, 439, 439, 443, 443, 461, 461], "q = (1/2, 1/2, 1/2)": [59, 59, 61, 61, 69, 69, 70, 70, 91, 91, 96, 96, 96, 96, 118, 118, 127, 127, 141, 141, 156, 156, 165, 165, 178, 178, 199, 199, 211, 211, 222, 222, 230, 230, 414, 414, 415, 415, 428, 428, 433, 433, 440, 440, 440, 440, 461, 461]}, "dispersion_cm-1": {"(ζ, 0, 0)": {"ζ = 0": [0, 0, 0, 57, 62, 64, 68, 71, 74, 76, 78, 83, 91, 107, 120, 124, 124, 128, 150, 150, 160, 161, 163, 171, 174, 180, 191, 204, 206, 216, 217, 227, 228, 234, 408, 414, 417, 419, 423, 425, 429, 435, 438, 441, 442, 446, 459, 462], "ζ = 1/4*": [30, 32, 56, 62, 63, 69, 73, 76, 77, 79, 79, 86, 91, 101, 120, 124, 126, 131, 145, 151, 157, 159, 163, 170, 175, 177, 195, 207, 207, 212, 217, 229, 230, 234, 409, 414, 417, 419, 424, 425, 429, 437, 437, 441, 442, 445, 459, 462], "ζ = 1/2": [53, 54, 57, 60, 61, 73, 74, 74, 83, 89, 90, 93, 96, 104, 123, 125, 126, 130, 132, 152, 155, 155, 163, 168, 174, 176, 198, 207, 211, 212, 213, 230, 232, 233, 409, 413, 418, 419, 424, 425, 430, 436, 440, 441, 442, 442, 459, 462]}, "(0, ζ, 0)": {"ζ = 0": [0, 0, 0, 57, 62, 64, 68, 71, 75, 76, 78, 83, 106, 110, 120, 123, 124, 128, 128, 155, 160, 163, 167, 171, 174, 180, 191, 202, 204, 207, 217, 225, 227, 234, 407, 414, 419, 419, 423, 425, 430, 435, 438, 441, 442, 446, 459, 462], "ζ = 1/4*": [24, 33, 40, 56, 62, 65, 67, 71, 71, 74, 79, 80, 109, 111, 120, 122, 122, 130, 131, 149, 161, 161, 168, 168, 174, 178, 191, 199, 202, 204, 220, 225, 227, 233, 409, 414, 419, 419, 421, 424, 431, 436, 437, 441, 442, 444, 459, 462], "ζ = 1/2": [43, 43, 57, 57, 65, 65, 69, 69, 71, 71, 76, 76, 113, 113, 117, 117, 129, 129, 140, 140, 157, 157, 171, 171, 174, 174, 191, 191, 203, 203, 224, 224, 230, 230, 413, 413, 419, 419, 421, 421, 434, 434, 439, 439, 443, 443, 461, 461]}, "(0, 0, ζ)": {"ζ = 0": [0, 0, 0, 57, 62, 64, 68, 71, 74, 76, 79, 83, 91, 119, 120, 124, 127, 128, 135, 150, 160, 161, 163, 171, 179, 180, 191, 202, 204, 206, 217, 225, 227, 234, 407, 414, 417, 419, 423, 425, 429, 435, 439, 441, 442, 446, 459, 462], "ζ = 1/4*": [25, 32, 51, 59, 60, 61, 66, 68, 69, 74, 76, 84, 98, 113, 117, 122, 123, 128, 131, 142, 161, 163, 166, 168, 180, 182, 189, 199, 208, 211, 218, 226, 226, 231, 409, 414, 414, 422, 424, 424, 429, 437, 437, 439, 443, 445, 460, 462], "ζ = 1/2": [47, 47, 52, 52, 64, 64, 64, 64, 73, 73, 81, 81, 109, 109, 110, 110, 128, 128, 130, 130, 163, 163, 168, 168, 181, 181, 192, 192, 211, 211, 224, 224, 228, 228, 412, 412, 418, 418, 425, 425, 433, 433, 438, 438, 443, 443, 461, 461]}}, "density_of_states": {"bin_width_cm-1": 25, "percent_of_modes": [0, 2, 15, 9, 7, 8, 9, 7, 8, 5, 0, 0, 0, 0, 0, 0, 11, 14, 4]}, "mean_frequency_cm-1": 220, "mean_frequency_by_element_cm-1": {"Ba": 79, "P": 267}, "debye_temperature_of_the_mean_frequency_K": 422, "widest_gap_cm-1": 173, "branch_groups": [{"branches": 34, "range_cm-1": [0, 234], "kinetic_energy_percent": {"P": 65, "Ba": 35}}, {"branches": 12, "range_cm-1": [407, 446], "kinetic_energy_percent": {"P": 100}}, {"branches": 2, "range_cm-1": [459, 462], "kinetic_energy_percent": {"P": 100}}], "zero_point_energy_meV_per_atom": 41.0, "vibrational_free_energy_meV_per_atom": {"50 K": 40, "100 K": 36, "200 K": 19, "298 K": -9, "600 K": -134, "1000 K": -359}, "vibrational_entropy_J_per_K_mol_atoms": {"50 K": 4.0, "100 K": 11.1, "200 K": 22.7, "298 K": 31.0, "600 K": 47.3, "1000 K": 59.8}, "isochoric_heat_capacity_J_per_K_mol_atoms": {"50 K": 7.2, "100 K": 13.5, "200 K": 19.6, "298 K": 22.1, "600 K": 24.1, "1000 K": 24.6}, "isochoric_specific_heat_at_298_K_J_per_g_K": 0.384, "mean_on_site_force_constant_N_per_m": {"Ba": 59, "P": 165}, "rms_displacement_along_one_axis_at_298_K_Å": {"Ba": 0.111, "P": 0.102}, "rms_displacement_along_one_axis_at_0_K_Å": {"Ba": 0.042, "P": 0.054}, "rms_displacement_by_axis_at_298_K_Å": {"Ba": {"a": 0.102, "b": 0.12, "c": 0.109}, "P": {"a": 0.106, "b": 0.103, "c": 0.1}}}, "structure": {"cell": {"a": 6.502, "b": 7.759, "c": 8.19, "beta": 104.81}, "sites": [["Ba", "4e", 0.1894, 0.1133, 0.3027], ["P", "4e", 0.1964, 0.7281, 0.5423], ["P", "4e", 0.3098, 0.5396, 0.1865], ["P", "4e", 0.4609, 0.6311, 0.4443]], "relaxed_in": "r²SCAN+rVV10", "starting_structure": "a calculated one from the Materials Project"}, "ground_state": {"method": "r²SCAN+rVV10", "program": "dft", "energy_above_hull_meV_per_atom": 12, "magnetic_order": "none"}, "notes_on_the_results": {"notes": ["The optical frequencies at Γ are without the shift of the longitudinal modes, which takes none above the highest.", "The zone's boundary is listed only where a wave doubles the cell. The softest mode there has 68% of its kinetic energy on Ba and 32% on P, and moves the atoms mostly along a.", "The remaining notes are on the crystal's structure and ground state.", "The crystal lies 12 meV per atom above another structure of this formula, one from the Materials Project in space group C2/m."]}, "run_times": {"this_property": ["r²SCAN+rVV10 single point, 109 runs: from 9 s (16 atoms, 64 k-points) to 30 s (32 atoms, 32 k-points) on 16 vCPUs (AMD EPYC), summing to 36 min.", "r²SCAN DFPT permittivity and Born charges with their ground state (16 atoms, 36 k-points, further k-points of its own for the field's response): 29 s on 16 vCPUs (AMD EPYC).", "phonopy, phonon spectrum and thermal properties from given force constants (16 atoms): 4 s on 4 vCPUs (AMD EPYC).", "phonopy, phonon density of states from given force constants (16 atoms): 3 s on 4 vCPUs (AMD EPYC).", "phonopy, phonon dispersion from given force constants (16 atoms): 2 s on 4 vCPUs (AMD EPYC).", "Together these used 9.7 vCPU-hours."]}}